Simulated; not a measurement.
{"formula": "Al2SbAs", "space_group": "I-42d", "property": "point defect", "of": {"defect": "interstitial H"}, "method": {"name": "r²SCAN+rVV10 supercell at one k-point, searched from several starting structures in PBEsol, corrected for its size, and set against HSE06's band edges", "program": "VASP 6.6.1, with our DFT code for the band edges and the permittivity, and pydefect 0.10.1 for the correction", "known_error": "Hydrogen's levels were 0.07 eV from measured ones on average in eight semiconductors; formation energies were 0.5 eV off for Schottky and Frenkel pairs, nearly all in halides, and a like calculation of neutral oxygen vacancies was 0.8 eV off."}, "notes": ["Charges from +1 to −1 were calculated, in a supercell of 48 atoms whose images lie 11.1 Å apart. There, at one mean-value k-point, away from Γ, VASP relaxed eleven defect structures with PBEsol, and then, with r²SCAN+rVV10, the best at each charge that the defect held. A relaxation stops, often at its first step in the second functional, once it is predicted to gain under 4 meV more in the first or 8 meV in the second, and that gain is counted. One that runs out of steps may have up to 50 meV left. The size correction (after Kumagai and Oba) uses a static permittivity of 11.0 to 11.1 by axis.", "H₂ is taken as no richer than at 1000 K and 1 bar, and all else is at 0 K.", "Only its likeliest places were calculated, so a lower one may have been missed. Only the nearest neighbours are listed, so longer bonds may be left out.", "The remaining notes are on the crystal's structure and ground state.", "The gap in r²SCAN+rVV10 is typically 20 to 30% too narrow, by our tests.", "With spin–orbit coupling a gap in r²SCAN+rVV10 is usually too narrow, so it needn't be nearer the real one than the gap without."], "structure": {"cell": {"a": 5.914, "c": 11.784}, "sites": [["Al", "8d", 0.2763, 0.25, 0.125], ["Sb", "4a", 0, 0, 0], ["As", "4b", 0, 0, 0.5]], "relaxed_in": "r²SCAN+rVV10", "starting_structure": "a calculated one from the Alexandria database"}, "values": {"host_band_gap_eV": 1.83, "stable_charges": [1, -1], "transition_levels": [{"charges": "+1/-1", "above_valence_band_eV": 0.66, "below_conduction_band_eV": 1.17}], "formation_energy_with_fermi_level_at_valence_band_top_eV": {"+1": 1.17, "-1": 2.5}, "formation_energy_with_fermi_level_in_mid_gap_eV": 1.58, "growth_for_these_energies": {"favours_the_defect": "most", "chemical_potentials_from_elements_at_0_K_eV": {"H": -0.71}, "in_equilibrium_with": ["H₂ gas at 1000 K and 1 bar"]}}, "ground_state": {"method": "r²SCAN+rVV10", "program": "our DFT code", "energy_above_hull_meV_per_atom": 18, "magnetic_order": "none"}, "notes_on_the_results": {"notes": ["Aligned by the mean electrostatic potential, HSE06's valence-band top lies 0.22 eV below r²SCAN+rVV10's, and its conduction-band bottom 0.11 eV above r²SCAN+rVV10's, whose gap is 1.50 eV with the supercell's settings. These values leave out spin–orbit coupling, which narrows the ground state's gap by 0.14 eV. Unless it is said below, a deep level stays put while those edges move, so its depth changes by that edge's shift.", "The level (+1/−1) takes more than one electron at once (negative U), and there the charge 0 lies 0.62 eV higher by a hydrogen-like estimate.", "At a charge of +1, it has 1 Al at 1.79 Å and 1 Sb at 1.79 Å. At a charge of −1, it has 2 Al at 1.80 Å."]}, "run_times": {"this_property": ["Our DFT code, r²SCAN single point, 2 runs (8 atoms): 6 s (75 k-points) and 6 s (200 k-points) on 4 vCPUs.", "Our DFT code, r²SCAN single point with band energies, 3 runs (8 atoms): from 7 s (75 k-points, bands at 49 k-points) to 8 s (5×5×5 k-mesh, bands at 4 k-points) on 4 vCPUs, summing to 22 s.", "Our DFT code, HSE06 single point with band energies (8 atoms, 75 k-points, bands at 2 k-points): 37 s on 16 vCPUs (AMD EPYC).", "Our DFT code, r²SCAN DFPT Γ-point phonons, permittivity and Born charges with their ground state (8 atoms, 75 k-points, 7×7×7 k-mesh for the density and further k-points of its own for the field's response): 34 s on 16 vCPUs (AMD EPYC).", "pydefect, finite-size charge corrections, 13 runs: 2 to 4 s each on 4 vCPUs (AMD EPYC), summing to 35 s.", "Its runs, timed or not, include those on the perfect crystal, and any on an element, but not those behind its hull of competing phases."]}}